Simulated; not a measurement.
{"property": "capture of carriers at a defect's level", "host": "diamond", "formula": "C", "space_group": "Fd-3m", "defect": "Fe on a site of C", "symbol": "Fe_C", "level": "(+1/0)", "series": ["Capture at the levels of Fe_C in diamond", "Capture at the (+1/0) level of Fe_C in diamond, alone and with a neighbouring defect", "Capture at the (+1/0) level of defects on a site of C in diamond", "Capture at the (+1/0) level of Fe on a group-IV site, in several hosts"], "method": "Every value is calculated by DFT, and not measured, in our plane-wave PAW DFT code. Each is under its method's name: the screened hybrid HSE06; DD-r²SCAN, which is r²SCAN with a share of 1/ε∞ = 0.173 of unscreened exact exchange; the middle-range hybrid HISS; or plain r²SCAN, whose gap is too narrow. The cell has 216 sites, on r²SCAN's lattice, with a shifted 2×2×2 k-mesh and smooth cutoffs centred on 390 eV (HSE06 and HISS) and 510 eV (DD-r²SCAN and r²SCAN). Each charge's start came from a search of many sites, shapes and spins in r²SCAN and HSE06. HSE06 relaxed those starts. To find two states that a downhill path joins, one charge's structure is then given the other charge and relaxed. Each method relaxed both states at those spins, and followed each along the line through the minima, with closed shells kept unpolarised. Lower electronic states were searched for at both minima's structures, and not at the other points. The points take a looser SCF tolerance than the default, which moved a test's energy by under 0.2 meV. Where the carrier leaves its orbital on the defect, the difference of the two curves is extended as a straight line. Levels have Kumagai and Oba's correction (Phys. Rev. B 89, 195205), and count from that method's own band edges. Cross-sections follow Alkauskas, Yan and Van de Walle (Phys. Rev. B 90, 075202), on each method's anharmonic curves. All take HSE06's electron–phonon coupling with the bands within 26 meV of the edge, uncorrected for the cell's charge, and a point charge's Sommerfeld factor at HSE06's harmonic mean mass. That analysis is by our own code. There is no spin–orbit coupling, dispersion term, vibrational entropy or narrowing of the gap by vibrations.", "lab_check": {"result": "This kind missed most of the marks that were set before it was compared with measurements. Only its levels passed. The figures are HSE06's, mostly for Si, Ge and GaN, and no gate oxide or silicon nitride was checked.", "levels": "Passed in HSE06 and DD-r²SCAN, and missed in the other two. 55 of 57 were found, and missed by 0.13 eV on average (10% of the gap), and by up to 0.67. DD-r²SCAN's missed by 0.13, HISS's by 0.18 and r²SCAN's by 0.28. Differences within a host missed by 0.14 eV, which is 90% of their mean size, though those over 0.2 eV had the right sign in 93% of pairs. The only three in oxides (Ga₂O₃ and ZnO) were all about 0.4 eV too shallow (34 to 71% of their depth). HSE06's gaps of GaN and AlN are 8% too narrow, and the other hybrids' 5 to 16% too wide. Oxides' gaps may be further off.", "relaxation_energies": "Missed. 20 were too large by 0.17 eV on average (53% of the measured mean), as an offset and not a factor, and the other hybrids' were larger still. In GaN about 0.07 eV of that comes from how the measured ones are defined. Changes within a host were good to 28%, and those over 0.1 eV had the right sign in 96% of pairs. Ten phonon energies were 37% too low, largely as they leave out the ions beyond the cell.", "light": "Missed. All 16 energies were too low, by 0.45 eV on average (17%; DD-r²SCAN's missed by 12% and HISS's by 11%) and by up to 1.3 in ZnO, though changes over 0.2 eV within a host all had the right sign. Ten widths in GaN were within 11% on average, but their order was unreliable.", "cross_sections": "Missed badly. 30 of 44 got a value. The 16 that release under three times their relaxation energy were off by a median factor of 10, and by up to 10⁵. The other 14 were off by a median factor of about 6,000, and by up to 10¹⁰ or more, nearly all too low, as were all 7 at attractive centres.", "barriers": "Missed. The cross-sections' own had a value for only 11, which missed by 0.02 eV on average, or as much as their size. Of the 16 classical barriers on the curves, 8 were under 0.1 eV, and the rest were 0.12 to 2.3 eV. So a high barrier or a small cross-section here doesn't show that the real capture is slow."}, "known_error": "A random sample, of 69 levels of 25 defects, was repeated in HSE06 in a cell about twice as large, at one k-point. In gaps over 2 eV the levels moved by 0.3% of the gap on average, the relaxation energies by 1.5% of their mean and the barriers by 5% of theirs. In narrower gaps those were 1.3%, 7% and 27%, the last mostly in a few cases. Cross-sections typically moved under twofold, but at worst by over 10⁵ (in Ge). By the later, fuller set of those repeats, about one in nine distances between the minima, and one in seven Huang–Rhys factors, moved by 10% or more. Searching 26 crossings in all coordinates changed their barriers by about 20% of their mean, and lowered 5 by over 0.1 eV. In a small cell, VASP's HSE06 repeated 172 sums of the two relaxation energies to 0.3% of their mean in the wider gaps, and to 0.5% in the narrower. In one more it ended in another electronic state, and was 55% higher. A barrier that rests on an extended curve is rough. Searching 47 defects again, with three times the random moves, found a state that was over 0.1 eV lower at 5 of their 154 stable charges (3%), all in oxides.", "definitions": "Q is the mass-weighted distance along the straight line from the higher charge's minimum (x = 0) to the lower's (x = 1). A charge's relaxation energy is its energy at the other's structure above its own minimum. Its phonon energy is from the cell's curvature along Q about that minimum, and its Huang–Rhys factor counts the phonons in its relaxation. A barrier on the curves is the least classical energy at which the two states meet, with the carrier at its band's edge. Tunnelling or a crossing off the line can make a real activation energy far lower, and a repulsive centre's field adds to it. Marcus's is (released − λ)²/4λ, for the mean relaxation energy λ, where the two are within twofold. A capture is inverted if it releases more than the final charge's relaxation energy. Light's energies are vertical ones, between the level and that band's edge. They're given where they lie in the gap and both charges keep the carrier on the defect, and don't show that it glows. A width is at half height, for a Gaussian. It takes one vibration along the line for all those in the cell, and so is narrower than they would give wherever soft and stiff ones both take part. A cross-section is for direct capture by many phonons alone, into one final structure, and is the coefficient over √(3kT/m), with the density-of-states mass. It leaves out capture through excited or hydrogen-like states, other vibrations, Auger capture and light, so a real one can be far larger. The carrier is taken to be in its band, though many oxides trap holes by themselves. A host's atom between the sites, with an empty site beside it, has sometimes just swung aside by about 1 Å, with its bonds whole. A small v is a vacancy.", "notes_with_values_in_HSE06_unless_they_name_another_method": ["Some of these results are doubtful; see the notes after them."], "band_gap_eV": {"HSE06": 5.29, "DD-r²SCAN": 5.59, "HISS": 6.02, "r²SCAN": 4.36}, "level_above_valence_band_eV": {"HSE06": 0.38, "DD-r²SCAN": 0.52, "HISS": 0.63, "r²SCAN": -0.05}, "distance_between_the_minima_u½Å": {"HSE06": 0.19, "DD-r²SCAN": 0.2, "HISS": 0.19, "r²SCAN": 0.2}, "longest_move_of_an_atom_Å": {"HSE06": 0.02, "DD-r²SCAN": 0.02, "HISS": 0.02, "r²SCAN": 0.02}, "states": [{"charge": 1, "net_spin_μB": 1, "structure_in_HSE06": "One Fe lies on a 4-fold site of C, with 4 C at 1.75 Å.", "relaxation_energy_eV": {"HSE06": 0.06, "DD-r²SCAN": 0.07, "HISS": 0.06, "r²SCAN": 0.06}, "phonon_energy_meV": {"HSE06": 119, "DD-r²SCAN": 118, "HISS": 123, "r²SCAN": 115}, "Huang_Rhys_factor": {"HSE06": 0.53, "DD-r²SCAN": 0.57, "HISS": 0.52, "r²SCAN": 0.56}}, {"charge": 0, "net_spin_μB": 0, "structure_in_HSE06": "One Fe lies on a 4-fold site of C, with 4 C at 1.73 Å.", "relaxation_energy_eV": {"HSE06": 0.07, "DD-r²SCAN": 0.07, "HISS": 0.07, "r²SCAN": 0.07}, "phonon_energy_meV": {"HSE06": 123, "DD-r²SCAN": 122, "HISS": 127, "r²SCAN": 119}, "Huang_Rhys_factor": {"HSE06": 0.54, "DD-r²SCAN": 0.58, "HISS": 0.52, "r²SCAN": 0.56}}], "electron_capture": {"reaction": "Fe_C(+1) + e⁻ → Fe_C(0)", "centre": "attractive", "energy_released_eV": {"HSE06": 4.91, "DD-r²SCAN": 5.07, "HISS": 5.39, "r²SCAN": 4.41}, "barrier_on_the_curves_eV": {"HSE06": "over 2.5", "DD-r²SCAN": "over 2.5", "HISS": "over 2.5", "r²SCAN": "over 2.5"}, "Marcus's_barrier_eV": {"HSE06": "over 2.5", "DD-r²SCAN": "over 2.5", "HISS": "over 2.5", "r²SCAN": "over 2.5"}, "emitted_light_eV": {"HSE06": 4.85, "DD-r²SCAN": 5.0, "HISS": 5.32, "r²SCAN": 4.34}, "its_width_at_0_K_eV": {"HSE06": 0.21, "DD-r²SCAN": 0.22, "HISS": 0.22, "r²SCAN": 0.21}, "absorbed_light_that_frees_the_carrier_eV": {"HSE06": 4.98, "DD-r²SCAN": 5.14, "HISS": 5.45}, "doubts_on_the_cross_section": "In HSE06 the capture releases over three times its relaxation energy, where one vibration gives far too little, and other routes usually take over. The coupling is that of one of several orbitals of nearly the same energy, so the carrier's own may differ. An attractive centre often captures much faster through its hydrogen-like states.", "direct_multiphonon_cross_section_at_300_K_cm²": {"HSE06": "under 1e-24", "DD-r²SCAN": "under 1e-24", "HISS": "under 1e-24", "r²SCAN": "under 1e-24"}, "in_HSE06": {"coupling_eV_per_u½Å": 0.024, "coupling_taken_at": "Fe_C(0)", "Sommerfeld_factor_at_300_K": 17.0}}, "hole_capture": {"reaction": "Fe_C(0) + h⁺ → Fe_C(+1)", "centre": "neutral", "energy_released_eV": {"HSE06": 0.38, "DD-r²SCAN": 0.52, "HISS": 0.63, "r²SCAN": -0.05}, "barrier_rests_on_an_extended_curve_in": "HISS", "barrier_on_the_curves_eV": {"r²SCAN": 0.05}, "Marcus's_barrier_eV": {"HSE06": 0.38, "DD-r²SCAN": 0.72, "HISS": 1.23, "r²SCAN": 0.05}, "emitted_light_eV": {"HSE06": 0.32, "DD-r²SCAN": 0.45, "HISS": 0.57}, "its_width_at_0_K_eV": {"HSE06": 0.2, "DD-r²SCAN": 0.21, "HISS": 0.21}, "absorbed_light_that_frees_the_carrier_eV": {"HSE06": 0.45, "DD-r²SCAN": 0.59, "HISS": 0.7}, "doubts_on_the_cross_section": "In HSE06 the capture releases over three times its relaxation energy, where one vibration gives far too little, and other routes usually take over. The coupling along the line is very weak, as it is where symmetry forbids it, so other vibrations, or a band just past the edge, may carry the capture. With the coupling at Fe_C(0) instead, HSE06 gives 1.1e-22 cm².", "direct_multiphonon_cross_section_at_300_K_cm²": {"HSE06": 2.1e-21, "DD-r²SCAN": 4.6e-22, "HISS": 7.5e-23, "r²SCAN": 1.4e-21}, "its_range_among_the_hybrids_in_decades": 1.4, "in_HSE06": {"coupling_eV_per_u½Å": 0.0002, "coupling_taken_at": "Fe_C(+1)", "Sommerfeld_factor_at_300_K": 1.0, "coefficient_at_300_K_cm³_per_s": 3.1e-14, "cross_section_cm²": {"150 K": 2.9e-21, "450 K": 1.8e-21}, "its_activation_energy_near_300_K_eV": -0.01}}, "agreement_between_methods": {"the_level_lies": {"in the gap's lower half": "HSE06, DD-r²SCAN and HISS", "outside the gap": "r²SCAN"}, "the_lower_barrier_on_the_curves_is": {"the hole's": "HSE06, DD-r²SCAN, HISS and r²SCAN"}, "the_electron's_capture_is": {"inverted": "HSE06, DD-r²SCAN, HISS and r²SCAN"}, "the_hole's_capture_is": {"inverted": "HSE06, DD-r²SCAN and HISS", "not inverted": "r²SCAN"}, "range_of_λ_among_the_hybrids_as_percent_of_its_mean": 7}, "atoms_in_HSE06": {"orbital_that_takes_the_carrier": "By Löwdin's projections at x = 0.5 and one k-point, which can make like atoms differ, it has 89% on Fe1 (mostly d), and 0% on the half of the atoms that is furthest from the defect.", "bonds_and_near_distances_that_change_most_Å_from_+1_to_0": ["C4–Fe1 1.749 → 1.732", "C1–Fe1 1.749 → 1.732", "C3–Fe1 1.749 → 1.732", "C2–Fe1 1.749 → 1.732", "C5–C7 1.541 → 1.531", "C6–C8 1.541 → 1.531"], "columns": "atom | place at x = 0, in Å from the defect's middle | move to x = 1, in Å | moments at x = 0 and 1, in μB", "nearest_atoms": ["Fe1 | 0.00 0.00 0.00 | 0.00 0.00 0.00 | 1.14 0.00", "C1 | 1.01 -1.01 -1.02 | -0.01 0.01 0.02 | -0.03 0.00", "C2 | -1.01 -1.01 1.02 | 0.01 0.01 -0.02 | -0.03 0.00", "C3 | -1.01 1.01 -1.02 | 0.01 -0.01 0.02 | -0.03 0.00", "C4 | 1.01 1.01 1.02 | -0.01 -0.01 -0.02 | -0.03 0.00", "C5 | -1.80 1.80 0.00 | -0.01 0.01 -0.01 | 0.01 0.00", "C6 | 1.80 1.80 0.00 | 0.01 0.01 0.01 | 0.01 0.00", "C7 | -2.69 2.69 -0.90 | 0.00 0.00 0.00 | 0.00 0.00", "C8 | 2.69 2.69 0.90 | 0.00 0.00 0.00 | 0.00 0.00"]}, "curves_in_HSE06": {"columns": "x | Q in u½Å | the cell's energy in eV above its own minimum, of Fe_C(+1) | of Fe_C(0). Brackets mark a point that the curve leaves out, as one charge's electrons are changing their state there or before it, and a dash one that wasn't obtained.", "points": ["-6.68 | -1.28 | 2.587 | 3.604", "-4.83 | -0.93 | 1.390 | 2.128", "-3.12 | -0.60 | 0.592 | 1.084", "-1.48 | -0.29 | 0.137 | 0.401", "0.00 | 0.00 | 0.000 | 0.066", "0.50 | 0.10 | 0.016 | 0.017", "1.00 | 0.19 | 0.064 | 0.000", "2.45 | 0.47 | 0.389 | 0.143", "3.96 | 0.76 | 1.031 | 0.606", "5.47 | 1.05 | 1.998 | 1.407", "7.04 | 1.35 | (3.264) | 2.607"]}, "host_crystal": {"primitive_cell_Å": ["0.0000 1.7799 -1.7799", "-1.7799 -1.7799 0.0000", "0.0000 1.7799 1.7799"], "supercell_matrix": [[-3, 0, 3], [-3, 0, -3], [-3, -6, -3]], "nearest_image_Å": 10.7, "means_over_directions_in_r²SCAN": {"optical_permittivity": 5.78, "static_permittivity": 5.78}, "masses_of_one_band_and_valley_in_HSE06": {"electron": {"density_of_states": 0.48, "harmonic_mean": 0.37}, "hole": {"density_of_states": 0.61, "harmonic_mean": 0.33}}}, "notes_on_the_results": {"notes_with_values_in_HSE06_unless_they_name_another_method": ["In r²SCAN the level lies outside the gap, so one of the two charges would give up its carrier to a band."]}, "run_times": ["HSE06 relaxation and search for lower electronic states in our DFT code, 2 runs (216 atoms): 50 to 62 s each on one H200.", "HSE06 relaxation and search for lower electronic states in our DFT code (216 atoms): 45 s on one H100.", "HSE06 in our DFT code: both charges' relaxations, the points of both curves, and the searches for lower electronic states (216 atoms): 276 s on one H200.", "HSE06 relaxation of the perfect supercell, and band edges in the primitive cell, in our DFT code (216 atoms): 9 s on one H200.", "HSE06 electron–phonon couplings with the band edges in our DFT code (216 atoms): 136 s on one H200.", "DD-r²SCAN in our DFT code: both charges' relaxations, the points of both curves, and the searches for lower electronic states (216 atoms): 387 s on one H200.", "DD-r²SCAN relaxation of the perfect supercell, and band edges in the primitive cell, in our DFT code (216 atoms): 16 s on one H200.", "HISS in our DFT code: both charges' relaxations, the points of both curves, and the searches for lower electronic states (216 atoms): 275 s on one H200.", "HISS relaxation of the perfect supercell, and band edges in the primitive cell, in our DFT code (216 atoms): 27 s on one H200.", "r²SCAN in our DFT code: both charges' relaxations, the points of both curves, and the searches for lower electronic states (216 atoms): 1,622 s on 32 vCPUs (Intel Xeon).", "r²SCAN relaxation of the perfect supercell, and band edges in the primitive cell, in our DFT code (216 atoms): 22 s on 32 vCPUs (AMD EPYC)."]}